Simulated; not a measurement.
{"formula": "C8H12O2S", "space_group": "P2_1", "property": "spin–orbit splittings at the band edges", "method": {"name": "r²SCAN with spin–orbit coupling", "program": "dft", "known_error": "In our tests on 11 semiconductors with no atom heavier than tellurium, r²SCAN's split-off energies were typically 5% under the measured ones (in Carrier and Wei, arXiv:cond-mat/0403409), while its gaps are usually too narrow, and its spin splittings have had only one test against measurement (Sakano et al., arXiv:1205.3005)."}, "notes": ["The bands, and so the gap, were made self-consistent with spin–orbit coupling, with no atom moved.", "Coordinates of k are in the reciprocal axes of the conventional cell.", "The remaining notes are on the crystal's structure and ground state.", "In a crystal of molecules, the gap in r²SCAN+rVV10 was typically 35 to 45% narrower than by G₀W₀ in our tests."], "values": {"r²SCAN_gap_without_the_coupling_eV": 4.68, "r²SCAN_gap_with_the_coupling_eV": 4.68, "valence_top_at": "near k = (0.5, 0.02, −0.06)", "conduction_bottom_at": "near k = (0.37, 0, 0.29)", "valence_spin_splitting_meV": 0, "valence_spin_splitting_coefficient_α_eV_Å": "under 0.05", "conduction_spin_splitting_meV": 0}, "structure": {"cell": {"a": 5.954, "b": 8.765, "c": 7.728, "beta": 98.34}, "sites": [["C", "2a", 0.0356, 0, 0.4214], ["C", "2a", 0.1552, 0.1277, 0.3302], ["C", "2a", 0.2194, 0.8713, 0.4494], ["C", "2a", 0.2388, 0.8151, 0.2679], ["C", "2a", 0.3442, 0.9254, 0.1901], ["C", "2a", 0.3358, 0.4357, 0.0347], ["C", "2a", 0.3924, 0.0578, 0.3164], ["C", "2a", 0.4355, 0.9691, 0.4895], ["H", "2a", -0.0033, 0.0366, 0.549], ["H", "2a", 0.0647, 0.1604, 0.2032], ["H", "2a", 0.1212, 0.4604, 0.6564], ["H", "2a", 0.1578, 0.7145, 0.2058], ["H", "2a", 0.1759, 0.23, 0.4116], ["H", "2a", 0.19, 0.7859, 0.5455], ["H", "2a", 0.2644, 0.3312, 0.9733], ["H", "2a", 0.2663, 0.5384, 0.9676], ["H", "2a", 0.3114, 0.4387, 0.1719], ["H", "2a", 0.4095, 0.4011, 0.497], ["H", "2a", 0.4331, 0.043, 0.6031], ["H", "2a", 0.4803, 0.6393, 0.7126], ["O", "2a", 0.2712, 0.0757, 0.8983], ["O", "2a", 0.2772, 0.7928, 0.8864], ["S", "2a", 0.3679, 0.9326, 0.9689]], "relaxed_in": "r²SCAN+rVV10", "starting_structure": "a measured one from the Crystallography Open Database"}, "ground_state": {"method": "r²SCAN+rVV10", "program": "dft", "energy_above_hull_meV_per_atom": 187, "magnetic_order": "none"}, "notes_on_the_results": {"notes": ["Without the coupling, neither edge is a threefold level that lies clear of the other bands, so no split-off energy is given.", "Spins at the valence edge: the band's two branches lie within 1 meV of each other. Near the zone-boundary point k = (0.5, 0, 0) they have no splitting that is linear in k, or one with a coefficient under 0.05 eV Å.", "Spins at the conduction edge: the band's two branches lie within 1 meV of each other. The edge is a valley away from the k-points at which time reversal makes them meet, so it has no linear coefficient.", "The remaining notes are on the crystal's structure and ground state.", "Its volume ends 5% smaller than in the measured structure from which it began. The calculation leaves out thermal and zero-point expansion."]}, "run_times": {"this_property": ["r²SCAN single point (46 atoms, 24 k-points): 18 s on 4 vCPUs (AMD EPYC).", "r²SCAN single point (46 atoms, 112 k-points): 13 s on 16 vCPUs (AMD EPYC).", "r²SCAN single point with band energies, 3 runs (46 atoms, 24 k-points): from 10 s (bands at 20 k-points) to 23 s (bands at 82 k-points) on 16 vCPUs (AMD EPYC), summing to 46 s.", "r²SCAN+SOC single point with band energies (46 atoms, 24 k-points, with a search for the band edges over many further k-points): 85 s on 16 vCPUs (AMD EPYC).", "Together these used 40 vCPU-minutes."]}}